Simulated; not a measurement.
{"formula": "In4SbSe3", "space_group": "I4/mmm", "property": "electric field gradients and quadrupole couplings", "method": {"name": "r²SCAN+rVV10", "program": "dft", "known_error": "In our tests on 74 crystals, 83 quadrupole couplings of various elements lay typically 10% from the measured ones, and within 25% four times in five, though small ones can be far off."}, "notes": ["Spin–orbit coupling is left out, which can move the gradients at and beside In and Sb. In our tests it moved some heavy elements' by next to nothing, and Bi's in Bi₂Se₃ by over half."], "caution": "Some of these results are doubtful; see the notes after them.", "values": {"sites": null}, "structure": {"cell": {"a": 5.901, "c": 11.669}, "sites": [["In", "4c", 0, 0.5, 0], ["In", "4e", 0, 0, 0.2545], ["Sb", "2a", 0, 0, 0], ["Se", "2b", 0, 0, 0.5], ["Se", "4d", 0, 0.5, 0.25]], "relaxed_in": "r²SCAN+rVV10", "starting_structure": "a calculated one from the Alexandria database"}, "ground_state": {"method": "r²SCAN+rVV10", "program": "dft", "energy_above_hull_meV_per_atom": 63, "magnetic_order": "none"}, "notes_on_the_results": {"notes": ["The gradients are for atoms at rest. Vzz is the tensor's principal value of largest size, in 10²¹ V/m², and η its asymmetry. C_Q is the size of eQVzz/h, for ¹²¹Sb, which has spin 5/2 and Q = −543 mb (Stone, IAEA, INDC(NDS)-0833, 2021). A site's number counts its element's sites in the structure's order. None is given as a value, since a gradient at Sb didn't settle.", "The gradient at Sb didn't settle, since its Vzz of about +1.60 changes by 0.88 on a coarser mesh of k-points.", "Vzz at other sites: In1 −11.0, In2 −5.87, Se1 +8.83, Se2 +0.58. Vzz at Se2 is unsure, since it changes much with the k-points.", "At another element's site that isn't called unsure, a coarser mesh of k-points may change the gradient by up to a quarter, or by 0.04 × 10²¹ V/m² where it is small."]}, "run_times": {"this_property": ["r²SCAN+rVV10 single point with electric field gradients, 2 runs (8 atoms): 13 s (2,025 k-points) and 13 s (972 k-points) on 16 vCPUs (AMD EPYC)."]}}